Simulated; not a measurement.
{"formula": "CaMg3Ag2", "space_group": "P6_3/mmc", "property": "Bader charges", "method": {"name": "r²SCAN, with Bader's analysis of the density", "program": "our DFT code", "known_error": "In our tests on over 100 crystals, our DFT code's and VASP's mean charges of an element differed by 0.01 e in the median, and by about 0.3 e at most, in perchlorates, where our DFT code's match a calculation with all the electrons."}, "notes": ["A Bader charge is not an oxidation state: in a salt it's usually smaller, and in an alloy it also counts how the atoms share the space.", "Our own script averages the atoms' charges, and gives any maximum of the density on a bond between two like atoms of a non-metal or metalloid to those atoms.", "Electrons between the atoms, as in an electride, count as an atom's unless the density has a maximum there."], "values": {"mean_charges_e": {"Ca": 1.36, "Mg": 1.27, "Ag": -2.59}, "mean_basin_volumes_Å3": {"Ca": 15.4, "Mg": 9.8, "Ag": 44.5}}, "structure": {"cell": {"a": 4.804, "c": 13.385}, "sites": [["Ca", "2b", 0, 0, 0.25], ["Mg", "2a", 0, 0, 0], ["Mg", "4f", "1/3", "2/3", 0.0883], ["Ag", "4f", "1/3", "2/3", 0.6239]], "relaxed_in": "r²SCAN", "starting_structure": "a calculated one from the Alexandria database"}, "ground_state": {"method": "r²SCAN", "program": "our DFT code", "energy_above_hull_meV_per_atom": 34, "magnetic_order": "none"}, "run_times": {"this_property": ["Our DFT code, r²SCAN single point with Bader charges (12 atoms, 400 k-points): 22 s on 4 vCPUs (AMD EPYC)."]}}